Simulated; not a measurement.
{"formula": "SrAc2H4S2", "space_group": "I4/mmm", "property": "relaxed structure and formation energy", "method": {"name": "r²SCAN", "program": "dft", "known_error": "On compounds other than oxides and halides in our tests, it missed measured formation enthalpies by 0.06 eV per atom and volumes by 1.6% on average."}, "notes": ["A learned potential took the relaxation's first steps, and DFT finished it. No distortion of lower symmetry was looked for, except any that an order of spins or orbitals brings, so the crystal may be unstable against one.", "The values with spin–orbit coupling rest on a further run, with no atom moved. All the others leave it out.", "The hull is built from a list of measured and predicted phases of these elements, in the same method. Most of those were relaxed by a learned potential and then loosely by DFT, which in a few left the potential's cell as it was.", "The formation energy leaves out zero-point energy, which matters with so much hydrogen.", "Our list of phases has no other structure of this formula, so none was compared.", "Actinium has no stable isotope, so this crystal is radioactive.", "The gap in r²SCAN is typically 20 to 30% too narrow, by our tests."], "structure": {"cell": {"a": 4.202, "c": 19.559}, "sites": [["Sr", "2a", 0, 0, 0], ["Ac", "4e", 0, 0, 0.3465], ["H", "8g", 0, 0.5, 0.0714], ["S", "4e", 0, 0, 0.1904]], "relaxed_in": "r²SCAN", "before_relaxation": {"source": "a calculated one, made by putting other elements into a structure from the Materials Project or the Crystallography Open Database and relaxing it with the learned potential PET-OMat", "space_group": "I4/mmm", "cell": {"a": 4.193, "c": 19.551}, "sites": [["Sr", "2a", 0, 0, 0], ["Ac", "4e", 0, 0, 0.3463], ["H", "8g", 0, 0.5, 0.072], ["S", "4e", 0, 0, 0.1903]]}}, "values": {"formation_energy_eV_per_atom": -1.424, "energy_above_hull_meV_per_atom": 50, "cohesive_energy_eV_per_atom": 4.1, "band_gap_eV": 1.72, "gap_is_direct": false, "least_direct_gap_eV": 2.38, "density_g_per_cm3": 5.86, "volume_Å3_per_atom": 19.19, "magnetic_order": "none", "formation_energy_with_spin_orbit_eV_per_atom": -1.421, "band_gap_with_spin_orbit_eV": 1.71, "least_direct_gap_with_spin_orbit_eV": 2.38, "dimensions_of_bonding": 3, "is_polar": false, "nearest_neighbours_Å": {"Sr–H": 2.52, "Ac–H": 2.64, "Ac–S": 3.05}, "neighbours": {"Sr": "8 H at 2.52 Å [SrH₈ cube]", "Ac": "4 H at 2.64 Å and 5 S (1 at 3.05 and 4 at 3.06 Å)", "H": "2 Sr at 2.52 Å and 2 Ac at 2.64 Å", "S": "5 Ac (1 at 3.05 and 4 at 3.06 Å)"}, "lowest_mixture_of_other_formulas": [{"formula": "Ac2H4S", "space_group": "R-3m", "share_of_atoms": 0.778, "formation_energy_eV_per_atom": -1.191, "structure_is_by_analogy": true}, {"formula": "SrS", "space_group": "Fm-3m", "share_of_atoms": 0.222, "formation_energy_eV_per_atom": -2.464, "structure_is_from": "the Materials Project"}], "energy_above_that_mixture_meV_per_atom": 50}, "notes_on_the_results": {"notes": ["Through its 8 H, Sr shares edges with 4 Sr and 8 Ac. Through its 4 H and 5 S, Ac shares faces with 4 Ac, edges with 4 Sr and 4 Ac, and corners with 4 Ac.", "The formation energy is relative to fcc Sr (ferromagnetic in r²SCAN, unlike the real metal; the moments lower that metal by about 8 meV per Sr atom), fcc Ac, H₂ molecules and orthorhombic S₈.", "No moments survive from a start with parallel spins.", "The band gap is indirect, from Γ to the zone-boundary point k = (0.5, 0.5, 0). The least direct gap lies at a point near k = (0, 0, 0.28). Here k is in the reciprocal axes of the conventional cell."]}, "run_times": {"relaxation_and_ground_state": ["r²SCAN single point, 3 runs (9 atoms): from 3 s (49 k-points) to 10 s (243 k-points) on 4 vCPUs (Intel Xeon), summing to 21 s.", "r²SCAN relaxation (9 atoms, 64 k-points, 7 steps): 35 s on 4 vCPUs (Intel Xeon Platinum 8488C).", "r²SCAN single point with band energies, 3 runs (9 atoms, 64 k-points): from 5 s (bands at 13 k-points) to 9 s (bands at 55 k-points) on 4 vCPUs, summing to 20 s.", "r²SCAN+SOC single point with band energies (9 atoms, 49 k-points, bands at 10 k-points): 27 s on 4 vCPUs (AMD EPYC).", "Together these used 6.9 vCPU-minutes."]}}